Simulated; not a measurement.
{"formula": "Ta6RhSb", "space_group": "Pm-3", "property": "orbital make-up of the electronic states", "method": {"name": "r²SCAN, with Löwdin's projections of the states", "program": "our DFT code", "known_error": "In our tests on 61 crystals, our DFT code and VASP agreed within 0.05 eV on a centre and 1 point on a share nine times in ten, but another choice of orbitals often changes a share by 10 to 60% of itself, and typically moves a centre by 0.1 eV, or by 0.3 for an early metal's d and 0.7 for a metal's p."}, "notes": ["Our DFT code projects the states on free atoms' orbitals, made orthogonal by Löwdin's method, and our own script averages over energy, so counts and shares are approximate.", "A shell's centre is the mean energy of the middle 80% of its filled states, over all its element's atoms, and its marks are the means around their 10% and 90% points. Its count includes its share of the bonds, so a formally empty shell has one too.", "Energies are from the Fermi level, and states are counted down to −12 eV, or −17 for Ta 5d, Sb 5s and Sb 5p. A shell may have gaps between its marks, so its centre is a mean and needn't be a level. Weight in a distant band can pull a mark far out, and the centre too.", "Densities of states are of both spins, and are converged to about 5%, except beside narrow peaks and in dips. Those at the Fermi level are averaged over about 0.1 eV, so beside a steep edge they take in its tail.", "The rest of the states lies in shells that aren't named, such as most elements' outer s, or in no orbital, as between the atoms. Most metals' empty p shells aren't projected on, so their neighbours' counts and shares take in part of that weight.", "These states are calculated without spin–orbit coupling, which would split Sb 5p and Ta 5d."], "structure": {"cell": {"a": 5.215}, "sites": [["Ta", "6f", 0.2467, 0, 0.5], ["Rh", "1a", 0, 0, 0], ["Sb", "1b", 0.5, 0.5, 0.5]], "relaxed_in": "r²SCAN", "starting_structure": "a calculated one from the Open Quantum Materials Database"}, "values": {"filled_shells": {"Ta 5d": {"electrons_per_atom": 4.1, "centre_eV": -2.39, "lower_mark_eV": -5.0, "upper_mark_eV": -0.6}, "Rh 4d": {"electrons_per_atom": 8.1, "centre_eV": -3.27, "lower_mark_eV": -4.4, "upper_mark_eV": -1.6}, "Sb 5s": {"electrons_per_atom": 1.4, "centre_eV": -11.32, "lower_mark_eV": -11.9, "upper_mark_eV": -6.2}, "Sb 5p": {"electrons_per_atom": 3.4, "centre_eV": -5.07, "lower_mark_eV": -6.9, "upper_mark_eV": -2.2}}, "states_at_the_fermi_level_per_eV_per_atom": 1.15, "mean_states_per_eV_per_atom_in_ranges_from_the_fermi_level": {"−1.5 to 0 eV": 0.77, "−0.3 to 0 eV": 0.83, "0 to 0.3 eV": 1.41, "0 to 1.5 eV": 0.64}, "shares_at_the_fermi_level_percent": {"Ta 5d": 77, "Rh 4d": 12, "Sb 5p": 2, "the rest": 9}, "states_at_the_fermi_level_per_eV_per_atom_of_its_element": {"Ta 5d": 1.17, "Rh 4d": 1.06, "Sb 5s": 0.021, "Sb 5p": 0.18}}, "ground_state": {"method": "r²SCAN", "program": "our DFT code", "energy_above_hull_meV_per_atom": 91, "magnetic_order": "none"}, "notes_on_the_results": {"notes": ["Within 1.5 eV of the Fermi level the density of states, per eV and atom and averaged over about 0.1 eV, is highest (1.63) at the lower end of that range. Within 1.5 eV of the Fermi level it is lowest (0.32) at +0.95 eV."]}, "run_times": {"this_property": ["Our DFT code, r²SCAN single point with density of states (8 atoms, 7×7×7 k-mesh, 13×13×13 k-mesh for the density of states): 24 s on 4 vCPUs (AMD EPYC)."]}}